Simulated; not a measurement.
{"formula": "Na3PS4", "space_group": "I-43m", "property": "large polarons", "method": {"name": "r²SCAN, by Fröhlich's model and Feynman's solution of it, from the band masses, the Born charges and the vibrations at Γ", "program": "dft", "known_error": "In our tests on six simple semiconductors and halides, the electrons' coupling lay within 20% of the value that follows from measurements in five (listed by Devreese, arXiv:cond-mat/0004497) and was half of it in CuCl (whose measured phonon we took from memory), and holes, edges of d or f bands and compounds of Pb, Bi or Po weren't tested."}, "notes": ["Masses are in electron masses, at the polar phonons' energy from each band edge, and α is the Fröhlich coupling. The model leaves out short-range forces, which can trap a carrier whatever its α.", "The remaining notes are on the crystal's structure and ground state.", "The gap in r²SCAN is typically 20 to 30% too narrow, by our tests."], "caution": "Some of these results are doubtful; see the notes after them.", "structure": {"cell": {"a": 6.977}, "sites": [["Na", "6b", 0, 0.5, 0.5], ["P", "2a", 0, 0, 0], ["S", "8c", 0.1705, 0.1705, 0.1705]], "relaxed_in": "r²SCAN", "starting_structure": "a calculated one from the Open Quantum Materials Database"}, "values": {"electron_frohlich_coupling": 3.24, "electron_polaron_binding_meV": 82, "electron_polaron_mass_m_e": 1.2, "hole_frohlich_coupling": 4.43, "hole_polaron_binding_meV": 114, "hole_polaron_mass_m_e": 4.0, "mean_longitudinal_polar_phonon_meV": 24}, "ground_state": {"method": "r²SCAN", "program": "dft", "energy_above_hull_meV_per_atom": 6, "magnetic_order": "none"}, "notes_on_the_results": {"notes": ["ε∞ is 3.91 and ε₀ is 11.1, and 1/ε∞ − 1/ε₀, as a mean over directions, is 0.166. The longitudinal polar modes that screen most lie between 12 and 69 meV. One mean stands for them only roughly.", "Electrons, at H: the conductivity mass is 0.61, and α uses ⟨√m⟩² = 0.61. Summed over the polar modes, α is 3.24, and with a mean phonon of 24 meV the length √(ħ/2mω) is 16.1 Å. The polaron is bound by 82.2 meV, and its mass is 1.2.", "Holes, at H: the conductivity mass is 1.3, and α uses ⟨√m⟩² = 1.1, over 3 bands. Summed over the polar modes, α is 4.43, and with a mean phonon of 24 meV the length √(ħ/2mω) is 11.8 Å. The polaron is bound by 114 meV, and its mass is 4.0. The bands' mixing, which is left out, would make the polaron heavier. By direction and band, the masses run from about 0.72 to 2.4 or more, so one mass stands for them only roughly.", "The remaining notes are on the crystal's structure and ground state.", "The crystal lies 6 meV per atom above another structure of this formula, a measured one (COD 7229732) in space group P-42_1c."]}, "run_times": {"this_property": ["r²SCAN DFPT Γ-point phonons, permittivity and Born charges with their ground state (8 atoms, 5×5×5 k-mesh, further k-points of its own for the field's response): 24 s on 16 vCPUs (Intel Xeon).", "r²SCAN single point with band energies (8 atoms, 4×4×4 k-mesh, bands at 49 k-points): 11 s on 4 vCPUs (Intel Xeon).", "Together these used 7.1 vCPU-minutes."]}}